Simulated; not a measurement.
{"formula": "RbScSe2", "space_group": "P6_3/mmc", "property": "spin–orbit splittings at the band edges", "method": {"name": "r²SCAN with spin–orbit coupling", "program": "dft", "known_error": "In our tests on 11 semiconductors with no atom heavier than tellurium, r²SCAN's split-off energies were typically 5% under the measured ones (in Carrier and Wei, arXiv:cond-mat/0403409), while its gaps are usually too narrow, and its spin splittings have had only one test against measurement (Sakano et al., arXiv:1205.3005)."}, "notes": ["The bands, and so the gap, were made self-consistent with spin–orbit coupling, with no atom moved.", "The crystal has an inversion, which with time reversal keeps every level twofold, so no band's spins are split.", "The remaining notes are on the crystal's structure and ground state.", "The gap in r²SCAN+rVV10 is typically 20 to 30% too narrow, by our tests."], "structure": {"cell": {"a": 3.993, "c": 15.685}, "sites": [["Rb", "2c", "1/3", "2/3", 0.25], ["Sc", "2a", 0, 0, 0], ["Se", "4f", "1/3", "2/3", 0.594]], "relaxed_in": "r²SCAN+rVV10", "starting_structure": "a calculated one from the Alexandria database"}, "values": {"r²SCAN_gap_without_the_coupling_eV": 1.77, "r²SCAN_gap_with_the_coupling_eV": 1.63, "valence_top_at": "Γ", "conduction_bottom_at": "M", "valence_spin_splitting_meV": 0, "valence_spin_splitting_coefficient_α_eV_Å": 0, "conduction_spin_splitting_meV": 0, "conduction_spin_splitting_coefficient_α_eV_Å": 0}, "ground_state": {"method": "r²SCAN+rVV10", "program": "dft", "energy_above_hull_meV_per_atom": 0, "magnetic_order": "none"}, "notes_on_the_results": {"notes": ["Without the coupling, neither edge is a threefold level that lies clear of the other bands, so no split-off energy is given."]}, "run_times": {"this_property": ["r²SCAN single point, 2 runs (8 atoms): 6 s (72 k-points) and 10 s (300 k-points) on 4 vCPUs (Intel Xeon).", "r²SCAN single point with band energies, 3 runs (8 atoms, 72 k-points): from 6 s (bands at 10 k-points) to 14 s (bands at 56 k-points) on 4 vCPUs (Intel Xeon), summing to 28 s.", "r²SCAN+SOC single point with band energies (8 atoms, 72 k-points, with a search for the band edges over many further k-points): 12 s on 16 vCPUs (Intel Xeon).", "Together these used 6.1 vCPU-minutes."]}}